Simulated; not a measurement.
{"formula": "ZnGa6Al", "space_group": "C2/m", "property": "Bader charges", "method": {"name": "r²SCAN, with Bader's analysis of the density", "program": "our DFT code", "known_error": "In our tests on over 100 crystals, our DFT code's and VASP's mean charges of an element differed by 0.01 e in the median, and by about 0.3 e at most, in perchlorates, where our DFT code's match a calculation with all the electrons."}, "notes": ["Sites are numbered by element in the order of the structure's list, and are given only where an element's atoms differ by 0.05 e or more.", "A Bader charge is not an oxidation state: in a salt it's usually smaller, and in an alloy it also counts how the atoms share the space.", "Our own script averages the atoms' charges, and gives any maximum of the density on a bond between two like atoms of a non-metal or metalloid to those atoms.", "Electrons between the atoms, as in an electride, count as an atom's unless the density has a maximum there."], "structure": {"cell": {"a": 7.202, "b": 10.441, "c": 5.405, "beta": 135.22}, "sites": [["Zn", "2a", 0, 0, 0], ["Ga", "4i", 0.4972, 0, 0.248], ["Ga", "8j", 0, 0.2205, 0.7519], ["Al", "2c", 0, 0, 0.5]], "relaxed_in": "r²SCAN", "starting_structure": "a calculated one from the Alexandria database"}, "values": {"mean_charges_e": {"Zn": -0.14, "Ga": -0.12, "Al": 0.87}, "charges_of_unlike_sites_e": {"Ga1": -0.07, "Ga2": -0.15}, "mean_basin_volumes_Å3": {"Zn": 15.9, "Ga": 19.1, "Al": 12.6}}, "ground_state": {"method": "r²SCAN", "program": "our DFT code", "energy_above_hull_meV_per_atom": 94, "magnetic_order": "none"}, "run_times": {"this_property": ["Our DFT code, r²SCAN single point with Bader charges (8 atoms, 600 k-points): 8 s on 16 vCPUs (AMD EPYC)."]}}